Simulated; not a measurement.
{"formula": "Na3Sr3GaP4", "space_group": "P6_3mc", "property": "effective masses", "method": {"name": "r²SCAN+rVV10 without spin–orbit coupling or phonons, as the bare bands' conductivity masses, averaged over each edge's carriers at 300 K", "program": "The DFT code and BoltzTraP2 26.3.1", "known_error": "In our tests against HSE06 with spin–orbit coupling, r²SCAN's mean masses were 8% off for the electrons of 12 semiconductors and 13% off for the holes of nine, which were mostly too light."}, "notes": ["A carrier's mass is the harmonic mean over directions.", "The distance to the next band is the least at one k-point, among the states within 0.1 eV of the edge."], "caution": "The crystal's structure or ground state is in some doubt; see the notes after the results.", "values": {"electron_mass_mₑ": 0.32, "electron_masses_by_direction_mₑ": {"in the ab plane": 0.29, "along c": 0.39}, "electron_density_of_states_mass_mₑ": 0.29, "effective_density_of_conduction_states_at_300_K_per_cm3": 4e+18, "conduction_bottom_at": "Γ", "distance_to_the_next_conduction_band_eV": 0.82, "hole_mass_mₑ": 0.68, "hole_masses_by_direction_mₑ": {"in the ab plane": 1.4, "along c": 0.34}, "hole_density_of_states_mass_mₑ": 0.78, "effective_density_of_valence_states_at_300_K_per_cm3": 1.7e+19, "valence_top_at": "Γ", "distance_to_the_next_valence_band_eV": 0.14}, "structure": {"cell": {"a": 9.335, "c": 7.356}, "sites": [["Na", "6c", 0.1342, 0.8658, 0], ["Sr", "6c", 0.4775, 0.5225, 0.3311], ["Ga", "2b", "1/3", "2/3", 0.7061], ["P", "2b", "1/3", "2/3", 0.0445], ["P", "6c", 0.1904, 0.8096, 0.6117]], "relaxed_in": "r²SCAN+rVV10", "starting_structure": "a measured one from the Crystallography Open Database"}, "ground_state": {"method": "r²SCAN+rVV10", "program": "dft", "energy_above_hull_meV_per_atom": 0, "magnetic_order": "none"}, "notes_on_the_results": {"notes": ["The remaining notes are on the crystal's structure and ground state.", "At its size, the gap in r²SCAN+rVV10 is typically 20 to 40% too narrow, by our tests, and can be under half the real one."]}, "run_times": {"this_property": ["r²SCAN+rVV10 single point with band energies, 6 runs (22 atoms, 3×3×3 k-mesh): from 14 s (bands at 20 k-points) to 93 s (bands at 320 k-points) on 16 vCPUs (AMD EPYC), summing to 4.0 min.", "BoltzTraP2, band interpolation and Boltzmann transport (22 atoms, 5 bands, 132 irreducible k-points): 5 s on 4 vCPUs (AMD EPYC).", "Together these used 64 vCPU-minutes."]}}